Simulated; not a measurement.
{"formula": "RhSnF6", "space_group": "P-1", "property": "refractive index and optical absorption", "method": {"name": "r²SCAN by independent particles, moved to HSE06's gap, without excitons, local fields, phonons or spin–orbit coupling", "program": "dft", "known_error": "We have no test on magnets, and in our tests on 54 other crystals with direct gaps over 1.2 eV, it missed the refractive index measured below the gap by 3% on average."}, "notes": ["Spin–orbit coupling, which is left out, may change the gap and this spectrum.", "The onsets share the error of HSE06's gap. In our one test on a magnet of a 4d or 5d metal HSE06's gap was about 2 eV wider than the measured one, and in 44 magnetic insulators of 3d metals it missed by 0.7 eV on average.", "Coordinates of k are in the reciprocal axes of the conventional cell.", "The remaining notes are on the crystal's structure and ground state.", "The magnetic orders were compared without spin–orbit coupling, which is strong on Rh, and can change which is lowest.", "r²SCAN can choose the wrong magnetic order, or give one to a crystal that really has none."], "caution": "Some of these results are doubtful; see the notes after them.", "values": {"refractive_index_at_long_wavelengths": 1.61, "electronic_permittivity": 2.59, "refractive_index_at_589_nm": 1.64, "refractive_index_at_589_nm_by_polarisation": {"at 30° from a": 1.61, "at 33° from b": 1.63, "at 57° from b": 1.69}, "birefringence_at_long_wavelengths": 0.054, "birefringence_at_589_nm": 0.079, "abbe_number": 17, "onset_of_direct_absorption_at_1_per_μm_eV": 3.07, "onset_above_band_gap_eV": 0.17, "onset_of_direct_absorption_at_10_per_μm_eV": 5.69, "direct_absorption_at_589_nm_per_μm": 0, "efficiency_of_an_ideal_solar_cell_0.5_μm_thick_by_direct_absorption_percent": 3.5}, "structure": {"cell": {"a": 5.062, "b": 5.143, "c": 5.526, "alpha": 64.27, "beta": 89.51, "gamma": 61.48}, "sites": [["Rh", "1a", 0, 0, 0], ["Sn", "1f", 0.5, 0, 0.5], ["F", "2i", 0.1121, 0.143, 0.2566], ["F", "2i", 0.2493, 0.1573, 0.7436], ["F", "2i", 0.4301, 0.45, 0.2736]], "relaxed_in": "r²SCAN", "starting_structure": "a calculated one from the Alexandria database"}, "ground_state": {"method": "r²SCAN", "program": "dft", "energy_above_hull_meV_per_atom": 53, "magnetic_order": "ferromagnetic", "kind_of_order_is_decided_in_this_method": false}, "notes_on_the_results": {"notes": ["Every transition is moved up by 1.84 eV, which makes the least direct gap 3.07 eV, as in HSE06. The band gap in HSE06 is 2.90 eV, and without phonons nothing is absorbed between the two.", "The transition across r²SCAN's least direct gap, at a point near k = (0.51, 0.26, 0.49), is weak: its Kane energy 2|p|²/m is 0.15 eV, as a mean over polarisations. No transition at that point up to 3.0 eV higher has a mean Kane energy of 1 eV.", "Some polarisation reaches 1 per μm at 3.07 eV, and at 3.21 eV all of them do, a spread of 0.15 eV. The first polarisation lies at 49° from b and the last at 23° from a, 89° apart.", "Up to 10 eV, the mean ε₂, smoothed by 0.1 eV, has peaks of 0.73 at 3.3 eV, 0.55 at 4.1 eV, 0.55 at 5.7 eV and 2.4 at 8.8 eV.", "The mean indices, the absorption, its onsets and the efficiency are from n and k averaged over the three principal polarisations, whose permittivities are the eigenvalues of the complex tensor. The electronic permittivity is the mean of those eigenvalues in the static limit, and so needn't be the mean index squared.", "Sunlight (AM1.5G) offers 2.5 mA/cm² above the band gap of 2.90 eV, of which a film 500 nm thick on a mirror, with no reflection at its front, absorbs 1.5 by direct transitions. With only the radiative loss of a perfect absorber with that gap, a film's efficiency would be 3.5%. That is as uncertain as the absorption near the edge.", "The shift exceeds the gap that it corrects, so the strength of the absorption near the edge is uncertain. Where that absorption is strong, the index is uncertain too, even at long wavelengths. In a magnet one shift for all transitions is crude, and those within an ion's own shell, which colour many such crystals, are missing.", "The remaining notes are on the crystal's structure and ground state.", "The magnetic order is undecided, since the lowest states are too close to rank with confidence.", "The gap depends on the order: in r²SCAN and on the same k-points, another state, with opposed spins and no net moment, has a gap that is 0.20 eV wider.", "Without a U, the gap in r²SCAN of a compound with moments on an open d shell can be several times too narrow."]}, "run_times": {"this_property": ["HSE06 single point with band energies (8 atoms, 4×4×4 k-mesh, bands at 2 k-points, spin-polarised): 22 s on 16 vCPUs (AMD EPYC).", "r²SCAN single point with independent-particle optics (8 atoms, 392 k-points, 67 bands, k·p interpolation between the k-points, spin-polarised): 38 s on 16 vCPUs (AMD EPYC).", "r²SCAN single point with independent-particle optics (8 atoms, 392 k-points, 1 k-point for the optics, 16 empty bands, spin-polarised): 34 s on 16 vCPUs (AMD EPYC).", "Together these used 25 vCPU-minutes."]}}